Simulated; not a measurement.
{"formula": "Na2LiNpI6", "space_group": "R3", "property": "magnetic ordering temperature, exchange couplings and magnons", "method": {"name": "r²SCAN+U (U = 1 eV on Np) fit to collinear orders' energies, with a classical Monte Carlo", "program": "The DFT code and UppASD 6.0.2", "known_error": "Our tests had too few crystals with such spins to give its error."}, "notes": ["These values belong to the calculated collinear order, which may well not be the real one, and another order would have others.", "The couplings are from the energies of collinear orders, with the relaxed crystal held. 10 runs were made, in cells of up to 40 atoms. The k-meshes have 8 to 18 points.", "The Curie–Weiss temperature is much rougher than an ordering temperature, and can have the wrong sign where couplings compete.", "With the same couplings, quantum spins S would have mean-field and Curie–Weiss temperatures (S + 1)/S times as large as these classical ones.", "With a U the couplings and magnons may still be too strong. Classical spins order too low, which can hide that in the temperature.", "The remaining notes are on the crystal's structure and ground state.", "The ground state's moments on neptunium are the spins alone, without the orbital moments that spin–orbit coupling brings. The real moments on neptunium, and their order, may be quite different, or they may vanish.", "r²SCAN+U can choose the wrong magnetic order, or give one to a crystal that really has none."], "caution": "Some of these results are doubtful; see the notes after them.", "structure": {"cell": {"a": 7.855, "c": 21.62}, "sites": [["Na", "3a", 0, 0, 0], ["Na", "3a", 0, 0, 0.4963], ["Li", "3a", 0, 0, 0.1931], ["Np", "3a", 0, 0, 0.6853], ["I", "9b", 0.0261, 0.6851, 0.2621], ["I", "9b", 0.0337, 0.345, 0.7659]], "relaxed_in": "r²SCAN+U (U = 1 eV on Np)", "starting_structure": "a calculated one from the Alexandria database"}, "values": {"curie_temperature_K": null}, "ground_state": {"method": "r²SCAN+U", "program": "dft", "energy_above_hull_meV_per_atom": 24, "magnetic_order": "ferromagnetic", "kind_of_order_is_decided_in_this_method": false}, "notes_on_the_results": {"notes": ["Because of the f moments of Np, none of the figures below is given as a value.", "They are fitted to E = −Σ J e·e over pairs of unit vectors, so a positive J favours parallel spins. There are 2 couplings, out to 8.5 Å, which take in those of longer bonds. The fit misses the energies by 0.00 meV per spin, where those energies span 0.15 meV per spin. The spins are Np 4.0 μB, by the orders' net moments. Spin–orbit coupling is left out, and the functional describes the f moments of Np badly, so what follows may be far from the truth.", "The chief couplings in meV, each with the first atom's number of such neighbours: Np–Np +0.01 (6 at 7.85 Å), +0.03 (6 at 8.51 Å).", "All of one atom's couplings add up to: Np +0.19 meV.", "In the model this order is stable against every small turn, so no spiral, canting or other order lies lower.", "In a classical Monte Carlo (UppASD) it orders at 0.57 K, against 0.75 K in mean field. The order's stiffness depends on distant couplings, which stand in for all longer ones, so the Monte Carlo's figure is rough. The Curie–Weiss temperature is +0.75 K for these classical spins.", "Magnons, by UppASD's linear spin-wave theory without anisotropy: their band is 0.15 meV wide, and the stiffness D of ħω = Dq² is 0.99 meV Å², the geometric mean of three principal values that run from 0.70 to 2.0. That is an exchange stiffness A of 0.00 pJ/m. But the long waves depend too much on distant couplings for that to be given as a value.", "The remaining notes are on the crystal's structure and ground state.", "The competing phase LiI in space group P6_3mc has its ions in tetrahedra, and isn't the usual form, which is rock salt.", "The magnetic order is undecided, since the lowest states are too close to rank with confidence. The spins lie 7.9 Å or more apart and hardly couple, so they would be paramagnetic at all but the lowest temperatures.", "The gap depends on the order: in r²SCAN+U and on the same k-points, another state, with opposed spins and no net moment, has a gap that is 0.07 eV wider."]}, "run_times": {"this_property": ["r²SCAN+U single point, 8 runs (spin-polarised): from 63 s (20 atoms, 18 k-points) to 3.5 min (40 atoms, 8 k-points) on 16 vCPUs, summing to 19 min.", "r²SCAN+U single point, 2 runs (20 atoms, 16 k-points, spin-polarised): 2.3 to 3.9 min each on 4 vCPUs (Intel Xeon).", "UppASD, classical Heisenberg Monte Carlo temperature scan with the model's ground state and spin waves (1 spin and 6 couplings per cell, supercells of some thousands of spins): 23 s on 16 vCPUs (AMD EPYC).", "Together these used 5.5 vCPU-hours."]}}